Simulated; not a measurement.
{"formula": "Hf3Ru3GeSi2", "space_group": "P-62m", "property": "orbital make-up of the electronic states", "method": {"name": "r²SCAN, with Löwdin's projections of the states", "program": "our DFT code", "known_error": "In our tests on 61 crystals, our DFT code and VASP agreed within 0.05 eV on a centre and 1 point on a share nine times in ten, but another choice of orbitals often changes a share by 10 to 60% of itself, and typically moves a centre by 0.1 eV, or by 0.3 for an early metal's d and 0.7 for a metal's p."}, "notes": ["Our DFT code projects the states on free atoms' orbitals, made orthogonal by Löwdin's method, and our own script averages over energy, so counts and shares are approximate.", "A shell's centre is the mean energy of the middle 80% of its filled states, over all its element's atoms, and its marks are the means around their 10% and 90% points. Its count includes its share of the bonds, so a formally empty shell has one too.", "Energies are from the Fermi level, and states are counted down to −12 eV, or −17 for Hf 5d, Ge 4s, Ge 4p and Si 3p. A shell may have gaps between its marks, so its centre is a mean and needn't be a level. Weight in a distant band can pull a mark far out, and the centre too.", "Densities of states are of both spins, and are converged to about 5%, except beside narrow peaks and in dips. Those at the Fermi level are averaged over about 0.1 eV, so beside a steep edge they take in its tail.", "The rest of the states lies in shells that aren't named, such as most elements' outer s, or in no orbital, as between the atoms. Most metals' empty p shells aren't projected on, so their neighbours' counts and shares take in part of that weight.", "These states are calculated without spin–orbit coupling, which would split Hf 5d."], "values": {"filled_shells": {"Hf 5d": {"electrons_per_atom": 3.0, "centre_eV": -2.96, "lower_mark_eV": -7.1, "upper_mark_eV": -0.9}, "Ru 4d": {"electrons_per_atom": 7.4, "centre_eV": -2.71, "lower_mark_eV": -5.1, "upper_mark_eV": -0.9}, "Ge 4s": {"electrons_per_atom": 1.3, "centre_eV": -10.03, "lower_mark_eV": -10.9, "upper_mark_eV": -5.0}, "Ge 4p": {"electrons_per_atom": 2.8, "centre_eV": -4.28, "lower_mark_eV": -6.0, "upper_mark_eV": -1.5}, "Si 3p": {"electrons_per_atom": 3.0, "centre_eV": -3.67, "lower_mark_eV": -5.9, "upper_mark_eV": -1.3}}, "states_at_the_fermi_level_per_eV_per_atom": 0.38, "mean_states_per_eV_per_atom_in_ranges_from_the_fermi_level": {"−1.5 to 0 eV": 0.63, "−0.3 to 0 eV": 0.31, "0 to 0.3 eV": 0.47, "0 to 1.5 eV": 0.52}, "shares_at_the_fermi_level_percent": {"Ru 4d": 43, "Hf 5d": 34, "Ge 4p": 8, "Si 3p": 8, "Ge 4s": 1, "the rest": 7}, "states_at_the_fermi_level_per_eV_per_atom_of_its_element": {"Hf 5d": 0.38, "Ru 4d": 0.48, "Ge 4s": 0.027, "Ge 4p": 0.28, "Si 3p": 0.13}}, "structure": {"cell": {"a": 6.614, "c": 3.754}, "sites": [["Hf", "3f", 0.4206, 0, 0], ["Ru", "3g", 0.7494, 0, 0.5], ["Ge", "1a", 0, 0, 0], ["Si", "2d", "1/3", "2/3", 0.5]], "relaxed_in": "r²SCAN", "starting_structure": "a calculated one from the Open Quantum Materials Database"}, "ground_state": {"method": "r²SCAN", "program": "our DFT code", "energy_above_hull_meV_per_atom": 58, "magnetic_order": "none"}, "notes_on_the_results": {"notes": ["Within 1.5 eV of the Fermi level the density of states, per eV and atom and averaged over about 0.1 eV, is highest (1.17) at −1.15 eV. Within 1.5 eV of the Fermi level it is lowest (0.30) at −0.25 eV."]}, "run_times": {"this_property": ["Our DFT code, r²SCAN single point with density of states (9 atoms, 360 k-points, 2,592-point k-mesh for the density of states): 27 s on 16 vCPUs (AMD EPYC)."]}}